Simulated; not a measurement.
{"formula": "FeCrTe4", "space_group": "P2/m", "property": "band gap", "method": {"name": "HSE06, without phonons or spin–orbit coupling", "program": "dft", "known_error": "In our tests HSE06 left no gap in two magnets that are measured to have one of about 1 eV or more."}, "notes": ["The calculation keeps the crystal's symmetry, so it could miss a gap that needs orbitals or charges to order, or atoms to pair.", "The remaining notes are on the crystal's structure and ground state.", "r²SCAN+rVV10 can give a metal moments that are too large, or that the real one lacks, and can choose the wrong order."], "values": {"band_gap_eV": 0.0}, "structure": {"cell": {"a": 5.866, "b": 3.939, "c": 6.622, "beta": 90.68}, "sites": [["Fe", "1a", 0, 0, 0], ["Cr", "1f", 0, 0.5, 0.5], ["Te", "2m", 0.2562, 0, 0.6706], ["Te", "2n", 0.239, 0.5, 0.158]], "relaxed_in": "r²SCAN+rVV10", "starting_structure": "a calculated one from the Alexandria database"}, "ground_state": {"method": "r²SCAN+rVV10", "program": "dft", "energy_above_hull_meV_per_atom": 32, "band_gap_eV": 0.0, "band_gap_with_spin_orbit_eV": 0.0, "magnetic_order": "antiferromagnetic"}, "run_times": {"this_property": ["HSE06 single point with band energies (12 atoms, 48 k-points, bands at 7 k-points, spin-polarised): 74 s on 16 vCPUs (AMD EPYC).", "HSE06 single point with band energies (12 atoms, 48 k-points, bands at 7 k-points, spin-polarised): 54 s on 32 vCPUs (AMD EPYC).", "PBEsol+U single point, 6 runs (12 atoms, 8 k-points, spin-polarised): 8 to 10 s each on 4 vCPUs (AMD EPYC), summing to 52 s.", "PBEsol+U search for the lowest filling of the orbitals (12 atoms, 8 k-points, spin-polarised, light settings): 28 s on 4 vCPUs (AMD EPYC).", "Together these used 54 vCPU-minutes."]}}